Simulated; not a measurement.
{"series": "Capture at the levels of Al_Zn–v_Ga in crystalline InGaZnO₄, with Ga and Zn ordered in rows", "what_changes": "the charge", "about": "These values are gathered from the members' own records, and the series may have further members that aren't given here. A pair of members is compared in the methods that have both. The methods disagree on it if two put it in opposite orders, each by more than any stated margin, and it's otherwise too close to tell if one is within that margin. Signs are counted likewise. A percentage is null where the mean size is within the margin. Agreement between methods doesn't show that they're right.", "quantities": [{"quantity": "the level above the valence band, in eV", "methods_and_checks": ["DFT, in supercells of 120 to 224 sites, with the screened hybrid HSE06, r²SCAN with 1/ε∞ of exact exchange (DD-r²SCAN), the middle-range hybrid HISS and plain r²SCAN. Each has its own band edges and its own curves, along the line between the two charges' minima. A small v is a vacancy. HSE06's levels passed their lab check, missing 55 measured ones, mostly in Si, Ge and GaN, by 0.13 eV on average (10% of the gap), while HISS's and r²SCAN's failed it. HSE06's differences within a host missed by 0.14 eV, nearly their own mean size, its only three in oxides were about 0.4 eV too shallow, and no gate oxide or silicon nitride was checked."], "members": [{"member": "(+1/0)", "note": "0 is never the stable charge. Its own record has further notes.", "HSE06": 1.64, "DD-r²SCAN": 2.21, "HISS": 2.18, "r²SCAN": 0.61}, {"member": "(-1/-2)", "note": "-1 is never the stable charge. Its own record has further notes.", "HSE06": 1.41, "DD-r²SCAN": 2.09, "HISS": 1.99, "r²SCAN": 0.67}], "agreement": {"margin": 0.03, "all methods": {"on_each_member's_sign": {"disagree": 0}, "on_each_pair's_order": {"agree": 0}}, "DD-r²SCAN against HSE06": {"on_each_member's_sign": {"disagree": 0}, "on_each_pair's_order": {"disagree": 0}, "mean_difference": 0.625, "mean_absolute_difference_as_percent_of_the_mean_size": 41.0, "mean_absolute_difference_in_changes_between_members_as_percent_of_their_mean_size": 47.8}, "HISS against HSE06": {"on_each_member's_sign": {"disagree": 0}, "on_each_pair's_order": {"disagree": 0}, "mean_difference": 0.56, "mean_absolute_difference_as_percent_of_the_mean_size": 36.7, "mean_absolute_difference_in_changes_between_members_as_percent_of_their_mean_size": 17.4}, "r²SCAN against HSE06": {"on_each_member's_sign": {"disagree": 0}, "on_each_pair's_order": {"agree": 0}, "mean_difference": -0.885, "mean_absolute_difference_as_percent_of_the_mean_size": 58.0, "mean_absolute_difference_in_changes_between_members_as_percent_of_their_mean_size": 126.1}}}, {"quantity": "the mean of the two charges' relaxation energies, in eV", "methods_and_checks": ["DFT, in supercells of 120 to 224 sites, with the screened hybrid HSE06, r²SCAN with 1/ε∞ of exact exchange (DD-r²SCAN), the middle-range hybrid HISS and plain r²SCAN. Each has its own band edges and its own curves, along the line between the two charges' minima. A small v is a vacancy. These missed their lab check: 20 in HSE06, mostly in GaN, were too large by 0.17 eV on average (53% of their mean), as an offset and not a factor, though changes within a host were good to 28%."], "members": [{"member": "(+1/0)", "note": "0 is never the stable charge. Its own record has further notes. r²SCAN's rests on an extended curve.", "HSE06": 1.46, "DD-r²SCAN": 1.55, "HISS": 1.62, "r²SCAN": 1.12}, {"member": "(-1/-2)", "note": "-1 is never the stable charge. Its own record has further notes.", "HSE06": 1.07, "DD-r²SCAN": 1.28, "HISS": 1.38, "r²SCAN": 0.44}], "agreement": {"margin": 0.03, "all methods": {"on_each_member's_sign": {"disagree": 0}, "on_each_pair's_order": {"disagree": 0}}, "DD-r²SCAN against HSE06": {"on_each_member's_sign": {"disagree": 0}, "on_each_pair's_order": {"disagree": 0}, "mean_difference": 0.15, "mean_absolute_difference_as_percent_of_the_mean_size": 11.9, "mean_absolute_difference_in_changes_between_members_as_percent_of_their_mean_size": 30.8}, "HISS against HSE06": {"on_each_member's_sign": {"disagree": 0}, "on_each_pair's_order": {"disagree": 0}, "mean_difference": 0.235, "mean_absolute_difference_as_percent_of_the_mean_size": 18.6, "mean_absolute_difference_in_changes_between_members_as_percent_of_their_mean_size": 38.5}, "r²SCAN against HSE06": {"on_each_member's_sign": {"disagree": 0}, "on_each_pair's_order": {"disagree": 0}, "mean_difference": -0.485, "mean_absolute_difference_as_percent_of_the_mean_size": 38.3, "mean_absolute_difference_in_changes_between_members_as_percent_of_their_mean_size": 74.4}}}, {"quantity": "the classical barrier to capturing an electron, in eV, where the level is in the gap and the curves give one under 2.5", "methods_and_checks": ["DFT, in supercells of 120 to 224 sites, with the screened hybrid HSE06, r²SCAN with 1/ε∞ of exact exchange (DD-r²SCAN), the middle-range hybrid HISS and plain r²SCAN. Each has its own band edges and its own curves, along the line between the two charges' minima. A small v is a vacancy. These missed their lab check: half of 16 in HSE06 were 0.12 to 2.3 eV where the measured activation energy is under 0.09, so a high one doesn't show that the real capture is slow."], "members": [{"member": "(+1/0)", "note": "0 is never the stable charge. Its own record has further notes.", "HSE06": 0.0, "DD-r²SCAN": 0.01, "HISS": 0.01, "r²SCAN": 0.01}, {"member": "(-1/-2)", "note": "-1 is never the stable charge. Its own record has further notes.", "HSE06": 0.02, "DD-r²SCAN": 0.06, "HISS": 0.05}]}, {"quantity": "the classical barrier to capturing a hole, in eV, where the level is in the gap and the curves give one under 2.5", "methods_and_checks": ["DFT, in supercells of 120 to 224 sites, with the screened hybrid HSE06, r²SCAN with 1/ε∞ of exact exchange (DD-r²SCAN), the middle-range hybrid HISS and plain r²SCAN. Each has its own band edges and its own curves, along the line between the two charges' minima. A small v is a vacancy. These missed their lab check: half of 16 in HSE06 were 0.12 to 2.3 eV where the measured activation energy is under 0.09, so a high one doesn't show that the real capture is slow."], "members": [{"member": "(+1/0)", "note": "0 is never the stable charge. Its own record has further notes. HSE06's, DD-r²SCAN's, HISS's and r²SCAN's rest on an extended curve.", "HSE06": 0.01, "HISS": 0.07, "r²SCAN": 0.03}, {"member": "(-1/-2)", "note": "-1 is never the stable charge. Its own record has further notes. HSE06's, DD-r²SCAN's, HISS's and r²SCAN's rest on an extended curve.", "HSE06": 0.06, "r²SCAN": 0.04}]}]}